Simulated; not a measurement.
{"formula": "Ba8Bi4O17", "space_group": "I4mm", "property": "orbital make-up of the electronic states", "method": {"name": "r²SCAN, with Löwdin's projections of the states", "program": "our DFT code", "known_error": "In our tests on 61 crystals, our DFT code and VASP agreed within 0.05 eV on a centre and 1 point on a share nine times in ten, but another choice of orbitals often changes a share by 10 to 60% of itself, and typically moves a centre by 0.1 eV, or by 0.3 for an early metal's d and 0.7 for a metal's p."}, "notes": ["Our DFT code projects the states on free atoms' orbitals, made orthogonal by Löwdin's method, and our own script averages over energy, so counts and shares are approximate.", "A shell's centre is the mean energy of the middle 80% of its filled states, over all its element's atoms, and its marks are the means around their 10% and 90% points. Its count includes its share of the bonds, so a formally empty shell has one too.", "What a shell has below the lowest energy that is counted, as in the 2s bands of N, O and F, is left out, so its count can be short.", "Energies are from the valence-band top, and states are counted down to −12 eV, or −17 for Ba 5p and Bi 6s. A shell may have gaps between its marks, so its centre is a mean and needn't be a level. Weight in a distant band can pull a mark far out, and the centre too.", "The shares of the highest filled and the lowest empty state are means over any states that are degenerate with them. Those within 0.3 eV can differ, since a flatter band nearby can outweigh that state.", "The rest of the states lies in shells that aren't named, such as most elements' outer s, or in no orbital, as between the atoms. Most metals' empty p shells aren't projected on, so their neighbours' counts and shares take in part of that weight.", "The empty d shell of Ba is projected on for the shares, and not for the counts.", "The d shell of Ba is wide enough to take in part of the neighbours' states, so its weight in the filled states can be too high.", "These states are calculated without spin–orbit coupling, which would split Ba 5p and Bi 6p.", "The remaining notes are on the crystal's structure and ground state.", "The gap in r²SCAN is typically 20 to 30% too narrow, by our tests."], "structure": {"cell": {"a": 6.312, "c": 26.973}, "sites": [["Ba", "2a", 0, 0, 0], ["Ba", "2a", 0, 0, 0.3457], ["Ba", "4b", 0, 0.5, 0.0839], ["Ba", "4b", 0, 0.5, 0.2405], ["Ba", "4b", 0, 0.5, 0.4287], ["Bi", "2a", 0, 0, 0.1732], ["Bi", "2a", 0, 0, 0.5128], ["Bi", "2a", 0, 0, 0.6718], ["Bi", "2a", 0, 0, 0.8487], ["O", "2a", 0, 0, 0.0978], ["O", "2a", 0, 0, 0.2511], ["O", "2a", 0, 0, 0.4376], ["O", "2a", 0, 0, 0.5955], ["O", "2a", 0, 0, 0.7727], ["O", "8c", 0.2204, 0.2204, 0.8728], ["O", "8c", 0.2323, 0.2323, 0.5187], ["O", "8c", 0.2417, 0.2417, 0.1789]], "relaxed_in": "r²SCAN", "starting_structure": "a calculated one from the Materials Project"}, "values": {"filled_shells": {"Ba 5p": {"electrons_per_atom": 5.9, "centre_eV": -11.85, "lower_mark_eV": -12.6, "upper_mark_eV": -10.5}, "Bi 6s": {"electrons_per_atom": 1.1, "centre_eV": -9.01, "lower_mark_eV": -10.9, "upper_mark_eV": -4.3}, "Bi 6p": {"electrons_per_atom": 1.2, "centre_eV": -4.24, "lower_mark_eV": -5.9, "upper_mark_eV": -2.6}, "O 2p": {"electrons_per_atom": 5.2, "centre_eV": -2.35, "lower_mark_eV": -4.8, "upper_mark_eV": -1.2}}, "shares_within_0.3_eV_of_the_valence_band_top_percent": {"O 2p": 72, "Bi 6s": 19, "Bi 6p": 4, "Ba 5d": 1, "the rest": 4}, "shares_within_0.3_eV_of_the_conduction_band_bottom_percent": {"O 2p": 49, "Bi 6s": 24, "Bi 6p": 11, "Ba 5d": 5, "the rest": 10}, "shares_of_the_highest_filled_state_percent": {"O 2p": 72, "Bi 6s": 20, "Bi 6p": 3, "Ba 5d": 1, "the rest": 4}, "shares_of_the_lowest_empty_state_percent": {"O 2p": 49, "Bi 6s": 24, "Bi 6p": 12, "Ba 5d": 5, "the rest": 10}}, "ground_state": {"method": "r²SCAN", "program": "our DFT code", "energy_above_hull_meV_per_atom": 45, "magnetic_order": "none"}, "notes_on_the_results": {"notes": ["The highest energy at which Ba 5p holds most of the states is −10.88 eV, and the next band begins 0.10 eV above that.", "The remaining notes are on the crystal's structure and ground state.", "Another structure of this formula, one from the Materials Project in space group Cm, lies 35 meV per atom below the crystal."]}, "run_times": {"this_property": ["Our DFT code, r²SCAN single point with density of states, 2 runs (29 atoms, 4×4×4 k-mesh, 9×9×9 k-mesh for the density of states): 1.9 to 2.2 min each on 16 vCPUs (AMD EPYC).", "Of these, the runs added for the analysis of the shells (methods run: r²SCAN) used 35 vCPU-minutes.", "Of these, the runs added for the analysis of the band edges (methods run: r²SCAN) used 31 vCPU-minutes.", "A calculation may also rest on runs that weren't added for it."]}}